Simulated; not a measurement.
{"formula": "SrMn(PO4)2", "space_group": "C2/m", "property": "dielectric response", "method": {"name": "r²SCAN+U (U = 1.7 eV on Mn) finite displacements for the vibrations and the Born charges, by forces and Berry phases, and HSE06 perturbation theory for the electronic permittivity, at 0 K, in its magnetic order and averaged over that order's domains", "program": "dft", "known_error": "In our tests of this method on magnetic insulators in which HSE06 gave a value, most of them with a U, the electronic permittivity was typically 5% from the measured one (12 crystals, whose mean errors reached 10%), and the static one typically 7% (15, many measured at room temperature, whose mean errors reached 21%)."}, "notes": ["Perturbation theory here doesn't take r²SCAN with spin, so the electronic permittivity is HSE06's, on the same structure.", "The indices and the reflectance, at normal incidence, hold well below the gap and above the vibrations, and the polarisability is by Clausius and Mossotti's relation. A single permittivity is a mean over directions, and the single index and the reflectance follow from the mean electronic permittivity. The principal indices are listed lowest first, and the birefringence is their spread.", "Tensors have x along a and y in the plane of a and b, and a Born tensor is that of the atom at its site's listed position, with a row for each direction of the field. An element's sites are numbered in the structure's order.", "The listed frequencies are harmonic, at Γ and transverse, with each degenerate set given once. Stability away from Γ wasn't calculated.", "The remaining notes are on the crystal's structure and ground state.", "In our tests on oxides, the gap in r²SCAN with a U missed measured ones by 0.5 eV on average, and was about as often too wide as too narrow.", "r²SCAN+U can choose the wrong magnetic order, or give one to a crystal that really has none."], "structure": {"cell": {"a": 7.866, "b": 5.122, "c": 7.31, "beta": 94.16}, "sites": [["Sr", "2a", 0, 0, 0], ["Mn", "2c", 0, 0, 0.5], ["P", "4i", 0.3686, 0, 0.7062], ["O", "4i", 0.2338, 0, 0.5455], ["O", "4i", 0.3086, 0, 0.8976], ["O", "8j", 0.017, 0.2535, 0.3115]], "relaxed_in": "r²SCAN+U (U = 1.7 eV on Mn)", "starting_structure": "a calculated one from the Open Quantum Materials Database"}, "values": {"static_permittivity": 12.7, "electronic_permittivity": 3.49, "ionic_permittivity": 9.16, "refractive_index": 1.87, "principal_refractive_indices": [1.797, 1.887, 1.921], "birefringence": 0.123, "reflectance_below_the_gap": 0.092, "electronic_polarisability_Å3_per_formula_unit": 15.9, "static_permittivity_tensor": [[9.63, 0, 0.08], [0, 21.3, 0], [0.08, 0, 7.04]], "electronic_permittivity_tensor": [[3.53, 0, -0.09], [0, 3.69, 0], [-0.09, 0, 3.26]], "born_charges_e": [{"site": "Sr", "mean": 2.69, "tensor": [[2.38, 0, -0.05], [0, 2.19, 0], [-0.33, 0, 3.49]]}, {"site": "Mn", "mean": 4.21, "tensor": [[4.96, 0, -0.53], [0, 4.62, 0], [0.48, 0, 3.06]]}, {"site": "P", "mean": 4.26, "tensor": [[4.42, 0, 1.47], [0, 5.17, 0], [-0.67, 0, 3.19]]}, {"site": "O1", "mean": -1.87, "tensor": [[-3.4, 0, -1.65], [0, -0.97, 0], [-0.67, 0, -1.26]]}, {"site": "O2", "mean": -1.84, "tensor": [[-1.73, 0, 0.18], [0, -1.57, 0], [0.66, 0, -2.22]]}, {"site": "O3", "mean": -2.0, "tensor": [[-1.48, -0.96, 0.14], [-1.02, -3.02, 0.73], [0.3, 0.61, -1.49]]}], "infrared_active_frequencies_cm-1": [59, 97, 168, 174, 228, 249, 351, 361, 419, 458, 496, 521, 585, 668, 897, 945, 1018, 1104], "permittivity_that_each_adds": [4.05, 0.58, 0.1, 0.85, 0.35, 0.05, 1.05, 0.43, 0.09, 0.09, 0.17, 0.18, 0.0, 0.07, 0.52, 0.26, 0.18, 0.15], "other_optical_frequencies_cm-1": [123, 187, 224, 237, 300, 379, 439, 489, 530, 545, 647, 942, 976, 1036, 1184], "highest_polar_longitudinal_frequency_cm-1": 1194}, "ground_state": {"method": "r²SCAN+U", "program": "dft", "energy_above_hull_meV_per_atom": 0, "magnetic_order": "antiferromagnetic"}, "notes_on_the_results": {"notes": ["Of the 9.16 that the ions add to the mean permittivity, 4.05 comes from the vibration at 59 cm⁻¹ (kinetic energy 62% Sr and 29% O), 1.05 from that at 351 cm⁻¹ (53% Mn and 47% O) and 0.85 from that at 174 cm⁻¹ (64% Sr and 27% O). The polar vibrations' mean frequency, weighted by what each adds and taken over inverse squares, is 84 cm⁻¹.", "The lowest optical vibration's kinetic energy is 62% Sr and 29% O, and the highest one's 57% O and 43% P.", "The structure's symmetry forbids piezoelectricity.", "For comparison, the crystal was relaxed again and calculated wholly in PBEsol, with a U of 3.9 eV on Mn. Its volume there is 0.2% smaller. Its gap on the k-mesh is then 1.59 eV. That gives a mean electronic permittivity of 4.17 and a static one of 17.5, with the lowest vibration at 42 cm⁻¹. That relaxation, and any run in PBEsol with phonons or Berry phases, count in this record's times, but not in its values."]}, "run_times": {"this_property": ["r²SCAN+U finite-difference Γ-point phonons with their ground state (24 atoms, 54 k-points, spin-polarised): 6.3 min on 16 vCPUs (AMD EPYC).", "r²SCAN+U single point with Berry-phase polarisation, 37 runs (24 atoms, 96 k-points, spin-polarised): 16 to 35 s each on 16 vCPUs (AMD EPYC), summing to 18 min.", "HSE06 single point (24 atoms, 16 k-points, spin-polarised): 44 s on 16 vCPUs (AMD EPYC).", "HSE06 DFPT permittivity and Born charges with their ground state (24 atoms, 16 k-points, further k-points of its own for the field's response, spin-polarised): 5.5 min on 32 vCPUs (AMD EPYC).", "PBEsol+U single point, 2 runs (24 atoms, spin-polarised): 9 s (45 k-points) and 17 s (160 k-points) on 16 vCPUs (AMD EPYC).", "PBEsol+U relaxation (24 atoms, 45 k-points, spin-polarised, 6 steps): 15 s on 16 vCPUs (AMD EPYC).", "PBEsol+U single point with band energies, 3 runs (24 atoms, 160 k-points, spin-polarised): from 22 s (bands at 30 k-points) to 38 s (bands at 169 k-points) on 16 vCPUs (AMD EPYC), summing to 91 s.", "PBEsol+U DFPT Γ-point phonons, permittivity and Born charges with their ground state (24 atoms, 54 k-points, further k-points of its own for the field's response, spin-polarised): 1.9 min on 16 vCPUs (AMD EPYC).", "PBEsol+U DFPT Γ-point phonons with their ground state (24 atoms, 225 k-points, spin-polarised): 7.5 min on 16 vCPUs (AMD EPYC).", "Together these used 13 vCPU-hours."]}}